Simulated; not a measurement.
{"formula": "Sn3Se2Cl2", "space_group": "C2/m", "property": "Mössbauer parameters", "of": {"nucleus": "119Sn"}, "method": {"name": "r²SCAN+rVV10", "program": "dft", "known_error": "In our tests its isomer shifts missed 27 measured ones by 0.12 mm/s on average, and its splittings were typically a quarter off, and too large for tin(II)."}, "notes": ["The parameters are for atoms at rest. Velocities are for the γ ray of 23.87 keV. The splitting has the sign of eQVzz, for the excited level's tabulated quadrupole moment Q of −132 mb (Stone, IAEA, INDC(NDS)-0833, 2021). A site's number counts its element's sites in the structure's order.", "The isomer shift is against CaSnO₃ or SnO₂, from the density at the nucleus by a straight line that is fitted to the measured shifts of 27 sites. How well it ranks similar crystals hasn't been tested.", "Spin–orbit coupling is left out, which can move the gradients at and beside Sn. In our tests it moved some heavy elements' by next to nothing, and Bi's in Bi₂Se₃ by over half.", "Where the asymmetry is near 1, the signs and Vzz's axis say little."], "caution": "The crystal's structure or ground state is in some doubt; see the notes after the results.", "values": {"sites": {"Sn1": {"isomer_shift_mm_per_s": 4.15, "quadrupole_splitting_mm_per_s": 0.56, "Vzz_1e21_V_per_m2": -6.71, "asymmetry": 0.23, "Vzz_axis": "towards a neighbouring Se"}, "Sn2": {"isomer_shift_mm_per_s": 3.34, "quadrupole_splitting_mm_per_s": 1.23, "Vzz_1e21_V_per_m2": -13.3, "asymmetry": 0.85, "Vzz_axis": "at 54° to its shortest bond (to Se)"}}, "mean_isomer_shift_mm_per_s": 3.61}, "structure": {"cell": {"a": 15.791, "b": 4.078, "c": 6.29, "beta": 100.82}, "sites": [["Sn", "2a", 0, 0, 0], ["Sn", "4i", 0.2529, 0, 0.7786], ["Se", "4i", 0.1521, 0, 0.3595], ["Cl", "4i", 0.4172, 0, 0.1945]], "relaxed_in": "r²SCAN+rVV10", "starting_structure": "a calculated one from the Alexandria database"}, "ground_state": {"method": "r²SCAN+rVV10", "program": "dft", "energy_above_hull_meV_per_atom": 54, "magnetic_order": "none"}, "notes_on_the_results": {"notes": ["By Löwdin's projections, Sn1's valence shell holds 1.93 s and 1.44 p electrons, of which the p orbital along the axis of Vzz holds 0.55 electrons, and the two across it 0.45 each on average; Sn2's valence shell holds 1.79 s and 1.80 p electrons, of which the p orbital along the axis of Vzz holds 0.71 electrons, and the two across it 0.55 each on average. These counts move charge from anions to cations, so they compare only between sites with like neighbours, and to about 0.03 electron. In our tests an imbalance of under 0.2 electron followed the gradient poorly. In a few test crystals an s electron was worth about +3.6 mm/s of shift, and a p electron −0.4.", "The remaining notes are on the crystal's structure and ground state.", "At its size, the gap in r²SCAN+rVV10 is typically 20 to 40% too narrow, by our tests, and can be under half the real one."]}, "run_times": {"this_property": ["r²SCAN+rVV10 single point with electric field gradients (7 atoms, 200 k-points): 23 s on 4 vCPUs (Intel Xeon).", "r²SCAN+rVV10 single point (7 atoms, 200 k-points): 31 s on 4 vCPUs (Intel Xeon).", "Together these used 3.6 vCPU-minutes."]}}